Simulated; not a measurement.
{"material": "BePd on diamond(110)", "family": "contacts to diamond", "design": {"semiconductor": "diamond", "face": "(110)", "contact": "BePd", "termination": null}, "name": "BePd on diamond(110)", "semiconductor": "diamond", "semiconductor_face": "(110)", "contact": "BePd", "contact_structure": "relaxed from COD 9008808", "contact_space_group": "Pm-3m", "spin": "none, so any magnetic order is left out", "terminating_element": null, "segregated_element": null, "method": "Periodic cells of alternating semiconductor and contact, each with two interfaces and its own orientation of the contact, which takes the strain. The learned potential PET-MAD chose each cell's endings and arrangement. Our DFT code then relaxed all but the semiconductor's middle in r²SCAN (PAW, 480 eV). A barrier joins r²SCAN's Fermi level to the bulk's HSE06 band edges through the electrostatic potential in that middle, with spin–orbit coupling in the valence edge. It and the interface energy are means of the cell's two interfaces. The interface energy is against the bulk semiconductor and the strained contact, whose strain energy is the learned potential's, at the chemical potentials given, which are in the middle of any range that is left free, and against the pure element for any added atoms. That with no reservoir has each cell at the potentials that favour it least, of those that the two crystals allow. A relaxation has settled once its forces are under 0.12 eV/Å and the next step promises under 0.03 eV, or once they are under 0.35 eV/Å and two steps have gained under 0.03 eV.", "check_against_measurements": {"summary": "This method failed its comparison with measurements on such contacts. Against published hole barriers of 38 contacts on bare or terminated diamond, it was 0.62 eV off (root mean square), and 0.31 eV too high on average. The difference between two contacts or terminations was 0.66 eV off, which ties with the 0.67 eV of predicting none. Compounds and interface energies are unchecked. That comparison came before terminated faces were made to keep their order, and a rerun of most of those cases was no better. The calculated gap is 5.30 eV, against a measured 5.47 (as quoted by Baumann and Nemanich, Journal of Applied Physics 83, 2072, 1998). So these values are this method's, and aren't known to be a real contact's.", "properties": {}}, "notes": ["every interface is clean and at 0 K; the search lets the outer 3 to 4 Å of each crystal mix, which for a reactive metal can take up most or all of the contact, as that may be only 11 Å thick", "the search is short and can miss the lowest arrangement, and the barriers have no image lowering or band bending", "the k-mesh is shifted to leave out the zone's centre, so states at a band's very edge aren't sampled; a negative barrier means that the Fermi level lies in the band, and its size is rough", "VASP supplied the band edges' small steps from the k-mesh to the true extrema, and the spin–orbit shift"], "electron_barrier_eV": 4.35, "hole_barrier_eV": 0.95, "hse06_band_gap_eV": 5.3, "interface_energy_J_per_m2": 4.31, "interface_energy_with_no_reservoir_J_per_m2": 4.92, "values_are": "means over the cells", "cells_without_a_result": 0, "barrier_standard_error_eV": 0.17, "barrier_standard_error_is": "from these cells' scatter", "chemical_potentials_against_the_elements_eV": {"C": 0.0, "Be": -0.58, "Pd": -0.58}, "cells": [{"contact_face": "(100)", "contact_strains_percent": [0.1, -5.6], "area_angstrom2": 44.8, "formula": "C140Be32Pd24", "electron_barrier_eV": 4.51, "hole_barrier_eV": 0.78, "interface_energy_J_per_m2": 4.2, "k_mesh": [4, 4, 1], "largest_force_eV_per_angstrom": 0.233, "relaxation_settled": true, "thickest_mixed_layer_angstrom": 0.0, "contact_atoms": 56, "contact_atoms_over_3.6_angstrom_from_the_semiconductors": 32, "structure_from_the_learned_potential": {"lattice_angstrom": [[-5.035, 3.561, 0.0], [-2.518, -7.121, 0.0], [-0.009, 2.968, 31.553]], "species": ["Be", "Be", "Be", "Be", "Be", "Be", "Pd", "Pd", "Pd", "Pd", "Pd", "Pd", "Be", "Be", "Be", "Be", "Be", "Be", "Be", "C", "C", "C", "C", "C", "C", "C", "C", "C", "C", "C", "C", "C", "C", "C", "C", "C", "C", "C", "C", "C", "C", "C", "C", "C", "C", "C", "C", "C", "C", "C", "C", "C", "C", "C", "C", "C", "C", "C", "C", "C", "C", "C", "C", "C", "C", "C", "C", "C", "C", "C", "C", "C", "C", "C", "C", "C", "C", "C", "C", "C", "C", "C", "C", "C", "C", "C", "C", "C", "C", "C", "C", "C", "C", "C", "C", "C", "C", "C", "C", "C", "C", "C", "C", "C", "C", "C", "C", "C", "C", "C", "C", "C", "C", "C", "C", "C", "C", "C", "C", "C", "C", "C", "C", "C", "C", "C", "C", "C", "C", "C", "C", "C", "C", "C", "C", "C", "C", "C", "C", "C", "C", "C", "C", "C", "C", "C", "C", "C", "C", "C", "C", "C", "C", "C", "C", "C", "C", "C", "C", "Be", "Be", "Be", "Be", "Be", "Be", "Be", "Pd", "Pd", "Pd", "Pd", "Pd", "Pd", "Be", "Be", "Be", "Be", "Be", "Be", "Pd", "Pd", "Pd", "Pd", "Pd", "Pd", "Be", "Be", "Be", "Be", "Be", "Be", "Pd", "Pd", "Pd", "Pd", "Pd", "Pd"], "cartesian_positions_angstrom": [[-4.466, 1.349, -12.822], [-0.693, 0.121, -12.803], [-3.198, -1.119, -12.807], [-1.967, -3.43, -12.8], [-5.692, -2.274, -12.789], [-4.483, -4.594, -12.789], [-5.094, -0.487, -11.468], [-2.573, 0.732, -11.464], [-2.584, -5.223, -11.431], [-6.367, -4.053, -11.385], [-3.831, -2.826, -11.35], [-1.317, -1.662, -11.335], [-1.176, 0.078, -9.717], [-1.369, -3.417, -9.688], [-2.856, -1.392, -9.48], [-5.112, -5.032, -9.383], [-4.925, 1.941, -9.332], [-5.117, -1.708, -9.326], [-2.498, -5.172, -9.187], [-5.028, -3.571, -8.251], [-2.53, 0.007, -8.242], [-3.773, -2.658, -8.225], [-3.795, 0.892, -8.221], [-2.511, -3.552, -8.223], [-0.001, -0.013, -8.21], [-6.293, -2.681, -8.204], [-5.057, -0.013, -8.188], [-3.779, -6.225, -8.156], [-1.246, -2.692, -8.125], [-2.521, -0.888, -6.938], [-3.777, 1.783, -6.925], [-1.259, -1.768, -6.931], [-3.773, -1.787, -6.928], [-5.038, -4.434, -6.926], [-2.521, -4.451, -6.92], [-5.038, 2.668, -6.915], [-6.296, -1.786, -6.918], [-5.028, -0.909, -6.915], [-3.784, -5.33, -6.92], [-2.521, -0.004, -5.672], [-2.513, -3.566, -5.659], [-5.034, -3.556, -5.662], [-3.774, 0.89, -5.665], [-7.554, -3.553, -5.662], [-5.037, 0.004, -5.666], [-1.264, -2.668, -5.66], [-6.294, -2.669, -5.657], [-1.265, 0.891, -5.659], [-3.768, -2.675, -5.664], [-2.515, -0.89, -4.406], [-5.044, -4.448, -4.406], [-2.52, -4.46, -4.4], [-5.035, -0.889, -4.407], [-5.039, 2.672, -4.408], [-1.258, -1.779, -4.406], [-3.787, -5.34, -4.403], [-3.782, 1.782, -4.404], [-6.292, -1.78, -4.401], [-3.773, -1.778, -4.407], [-2.518, 0.0, -3.147], [-3.777, -2.67, -3.147], [-5.036, -3.561, -3.147], [-3.777, 0.89, -3.147], [0.0, 0.0, -3.147], [-1.259, -2.67, -3.147], [-2.518, -3.561, -3.147], [-1.259, 0.89, -3.147], [-5.036, 0.0, -3.147], [-6.294, -2.67, -3.147], [-3.777, -5.341, -1.888], [-2.518, -0.89, -1.888], [-3.777, -1.78, -1.888], [-5.036, -4.451, -1.888], [-6.294, -1.78, -1.888], [-5.036, 2.67, -1.888], [-1.259, -1.78, -1.888], [-2.518, -4.451, -1.888], [-3.777, 1.78, -1.888], [-5.036, -0.89, -1.888], [-2.518, -3.561, -0.629], [-1.259, 0.89, -0.629], [-2.518, 0.0, -0.629], [-3.777, -2.67, -0.629], [-5.036, 0.0, -0.629], [-6.294, -2.67, -0.629], [0.0, 0.0, -0.629], [-1.259, -2.67, -0.629], [-5.036, -3.561, -0.629], [-3.777, 0.89, -0.629], [-1.259, -1.78, 0.629], [-2.518, -4.451, 0.629], [-3.777, -5.341, 0.629], [-2.518, -0.89, 0.629], [-3.777, 1.78, 0.629], [-5.036, -0.89, 0.629], [-6.294, -1.78, 0.629], [-5.036, 2.67, 0.629], [-3.777, -1.78, 0.629], [-5.036, -4.451, 0.629], [0.0, 0.0, 1.888], [-1.259, -2.67, 1.888], [-2.518, -3.561, 1.888], [-1.259, 0.89, 1.888], [-5.036, -3.561, 1.888], [-3.777, 0.89, 1.888], [-5.036, 0.0, 1.888], [-6.294, -2.67, 1.888], [-2.518, 0.0, 1.888], [-3.777, -2.67, 1.888], [-6.294, -1.78, 3.147], [-5.036, 2.67, 3.147], [-1.259, -1.78, 3.147], [-2.518, -4.451, 3.147], [-3.777, -1.78, 3.147], [-5.036, -4.451, 3.147], [-3.777, 1.78, 3.147], [-5.036, -0.89, 3.147], [-3.777, -5.341, 3.147], [-2.518, -0.89, 3.147], [-2.517, -7.116, 4.403], [-2.519, -3.564, 4.407], [-5.04, 0.005, 4.402], [-5.033, -3.562, 4.406], [-3.775, -2.67, 4.408], [-2.522, 0.005, 4.397], [-1.265, -2.667, 4.407], [-6.291, -2.668, 4.407], [-1.262, 0.892, 4.406], [-3.78, 0.896, 4.407], [-5.041, -4.45, 5.662], [-2.523, -0.881, 5.656], [-3.774, -1.78, 5.669], [-1.266, -1.774, 5.666], [-5.032, -0.886, 5.658], [-5.042, 2.68, 5.667], [-2.511, -4.452, 5.668], [-3.787, 1.787, 5.666], [-3.775, -5.337, 5.664], [-6.289, -1.779, 5.67], [-5.036, 0.016, 6.919], [-2.512, -0.016, 6.927], [-3.766, 0.89, 6.924], [-1.258, 0.876, 6.92], [-3.777, -2.671, 6.929], [-1.262, -2.659, 6.929], [-5.036, -3.545, 6.934], [-2.521, -3.562, 6.93], [-5.039, 3.558, 6.937], [-6.3, -2.666, 6.935], [-5.013, -4.471, 8.129], [-5.04, -0.873, 8.159], [-3.789, -5.35, 8.197], [-2.522, -0.901, 8.214], [-3.786, -1.786, 8.216], [-3.768, 1.8, 8.223], [-5.04, 2.684, 8.233], [-2.527, -4.444, 8.231], [-1.261, -1.787, 8.246], [-6.303, -1.772, 8.241], [-3.759, 0.175, 9.191], [-1.346, 0.079, 9.332], [-3.665, -3.395, 9.34], [-1.331, -3.239, 9.387], [-6.632, -3.168, 9.483], [-5.148, -5.192, 9.691], [-4.958, -1.7, 9.716], [-5.102, -3.439, 11.341], [-5.1, 2.52, 11.365], [-2.598, -2.266, 11.398], [-3.852, 0.123, 11.439], [-6.359, -1.045, 11.467], [-3.846, -5.823, 11.481], [-5.75, 0.749, 12.794], [-1.928, -0.489, 12.798], [-3.236, 1.914, 12.804], [-6.982, -2.891, 12.81], [-4.482, -1.656, 12.807], [-3.215, -3.989, 12.828], [-3.84, -5.812, 14.348], [-5.102, 2.493, 14.341], [-3.843, 0.124, 14.317], [-2.583, -2.241, 14.345], [-6.367, -1.063, 14.338], [-5.102, -3.437, 14.298], [-3.218, -4.028, 15.78], [-6.99, -2.842, 15.78], [-3.21, 1.904, 15.776], [-1.953, -0.463, 15.786], [-5.732, 0.717, 15.776], [-4.475, -1.665, 15.773], [-3.842, -5.81, 17.261], [-5.097, 2.495, 17.228], [-3.843, 0.116, 17.214], [-2.583, -2.251, 17.244], [-6.359, -1.056, 17.224], [-5.106, -3.438, 17.211]]}, "structure_relaxed_in_r2scan": {"lattice_angstrom": [[-5.035, 3.561, 0.0], [-2.518, -7.121, 0.0], [-0.011, 2.948, 31.464]], "species": ["Be", "Be", "Be", "Be", "Be", "Be", "Pd", "Pd", "Pd", "Pd", "Pd", "Pd", "Be", "Be", "Be", "Be", "Be", "Be", "Be", "C", "C", "C", "C", "C", "C", "C", "C", "C", "C", "C", "C", "C", "C", "C", "C", "C", "C", "C", "C", "C", "C", "C", "C", "C", "C", "C", "C", "C", "C", "C", "C", "C", "C", "C", "C", "C", "C", "C", "C", "C", "C", "C", "C", "C", "C", "C", "C", "C", "C", "C", "C", "C", "C", "C", "C", "C", "C", "C", "C", "C", "C", "C", "C", "C", "C", "C", "C", "C", "C", "C", "C", "C", "C", "C", "C", "C", "C", "C", "C", "C", "C", "C", "C", "C", "C", "C", "C", "C", "C", "C", "C", "C", "C", "C", "C", "C", "C", "C", "C", "C", "C", "C", "C", "C", "C", "C", "C", "C", "C", "C", "C", "C", "C", "C", "C", "C", "C", "C", "C", "C", "C", "C", "C", "C", "C", "C", "C", "C", "C", "C", "C", "C", "C", "C", "C", "C", "C", "C", "C", "Be", "Be", "Be", "Be", "Be", "Be", "Be", "Pd", "Pd", "Pd", "Pd", "Pd", "Pd", "Be", "Be", "Be", "Be", "Be", "Be", "Pd", "Pd", "Pd", "Pd", "Pd", "Pd", "Be", "Be", "Be", "Be", "Be", "Be", "Pd", "Pd", "Pd", "Pd", "Pd", "Pd"], "cartesian_positions_angstrom": [[-4.441, 1.375, -12.77], [-0.667, 0.13, -12.784], [-3.175, -1.119, -12.757], [-1.917, -3.423, -12.756], [-5.649, -2.248, -12.749], [-4.473, -4.595, -12.752], [-5.053, -0.481, -11.403], [-2.543, 0.737, -11.447], [-2.544, -5.214, -11.424], [-6.335, -4.044, -11.352], [-3.793, -2.832, -11.332], [-1.284, -1.64, -11.338], [-1.171, 0.068, -9.692], [-1.499, -3.364, -9.748], [-2.944, -1.333, -9.492], [-5.089, -4.984, -9.391], [-4.843, 1.964, -9.356], [-5.174, -1.695, -9.317], [-2.488, -5.165, -9.166], [-5.028, -3.572, -8.228], [-2.527, 0.01, -8.224], [-3.768, -2.658, -8.214], [-3.784, 0.902, -8.216], [-2.507, -3.541, -8.204], [0.002, -0.013, -8.197], [-6.296, -2.676, -8.194], [-5.04, -0.012, -8.188], [-3.775, -6.22, -8.151], [-1.233, -2.702, -8.129], [-2.516, -0.888, -6.941], [-3.78, 1.779, -6.926], [-1.255, -1.765, -6.935], [-3.768, -1.784, -6.928], [-5.036, -4.448, -6.922], [-2.516, -4.452, -6.916], [-5.035, 2.668, -6.927], [-6.293, -1.786, -6.914], [-5.026, -0.914, -6.925], [-3.778, -5.328, -6.913], [-2.518, -0.0, -5.673], [-2.514, -3.557, -5.661], [-5.036, -3.556, -5.665], [-3.774, 0.887, -5.669], [-7.55, -3.559, -5.666], [-5.034, -0.001, -5.671], [-1.257, -2.671, -5.666], [-6.294, -2.671, -5.661], [-1.259, 0.887, -5.66], [-3.772, -2.672, -5.664], [-2.514, -0.891, -4.409], [-5.036, -4.453, -4.406], [-2.519, -4.453, -4.401], [-5.034, -0.891, -4.406], [-5.036, 2.672, -4.407], [-1.256, -1.78, -4.406], [-3.778, -5.342, -4.405], [-3.779, 1.779, -4.409], [-6.295, -1.779, -4.406], [-3.774, -1.778, -4.406], [-2.518, 0.0, -3.147], [-3.777, -2.67, -3.147], [-5.036, -3.561, -3.147], [-3.777, 0.89, -3.147], [0.0, 0.0, -3.147], [-1.259, -2.67, -3.147], [-2.518, -3.561, -3.147], [-1.259, 0.89, -3.147], [-5.036, 0.0, -3.147], [-6.294, -2.67, -3.147], [-3.777, -5.341, -1.888], [-2.518, -0.89, -1.888], [-3.777, -1.78, -1.888], [-5.036, -4.451, -1.888], [-6.294, -1.78, -1.888], [-5.036, 2.67, -1.888], [-1.259, -1.78, -1.888], [-2.518, -4.451, -1.888], [-3.777, 1.78, -1.888], [-5.036, -0.89, -1.888], [-2.518, -3.561, -0.629], [-1.259, 0.89, -0.629], [-2.518, 0.0, -0.629], [-3.777, -2.67, -0.629], [-5.036, 0.0, -0.629], [-6.294, -2.67, -0.629], [0.0, 0.0, -0.629], [-1.259, -2.67, -0.629], [-5.036, -3.561, -0.629], [-3.777, 0.89, -0.629], [-1.259, -1.78, 0.629], [-2.518, -4.451, 0.629], [-3.777, -5.341, 0.629], [-2.518, -0.89, 0.629], [-3.777, 1.78, 0.629], [-5.036, -0.89, 0.629], [-6.294, -1.78, 0.629], [-5.036, 2.67, 0.629], [-3.777, -1.78, 0.629], [-5.036, -4.451, 0.629], [0.0, 0.0, 1.888], [-1.259, -2.67, 1.888], [-2.518, -3.561, 1.888], [-1.259, 0.89, 1.888], [-5.036, -3.561, 1.888], [-3.777, 0.89, 1.888], [-5.036, 0.0, 1.888], [-6.294, -2.67, 1.888], [-2.518, 0.0, 1.888], [-3.777, -2.67, 1.888], [-6.294, -1.78, 3.147], [-5.036, 2.67, 3.147], [-1.259, -1.78, 3.147], [-2.518, -4.451, 3.147], [-3.777, -1.78, 3.147], [-5.036, -4.451, 3.147], [-3.777, 1.78, 3.147], [-5.036, -0.89, 3.147], [-3.777, -5.341, 3.147], [-2.518, -0.89, 3.147], [-2.516, -7.121, 4.409], [-2.521, -3.558, 4.406], [-5.037, 0.003, 4.404], [-5.035, -3.561, 4.408], [-3.78, -2.67, 4.406], [-2.518, 0.004, 4.402], [-1.26, -2.672, 4.404], [-6.293, -2.671, 4.409], [-1.256, 0.889, 4.406], [-3.777, 0.89, 4.404], [-5.036, -4.455, 5.666], [-2.518, -0.896, 5.654], [-3.779, -1.777, 5.662], [-1.259, -1.78, 5.665], [-5.038, -0.889, 5.659], [-5.034, 2.666, 5.667], [-2.516, -4.452, 5.667], [-3.777, 1.783, 5.666], [-3.776, -5.339, 5.668], [-6.295, -1.778, 5.671], [-5.041, 0.015, 6.911], [-2.517, -0.015, 6.91], [-3.773, 0.882, 6.916], [-1.255, 0.864, 6.916], [-3.776, -2.674, 6.921], [-1.258, -2.662, 6.927], [-5.036, -3.544, 6.933], [-2.517, -3.559, 6.926], [-5.032, 3.559, 6.927], [-6.297, -2.669, 6.938], [-5.011, -4.49, 8.119], [-5.042, -0.877, 8.148], [-3.784, -5.358, 8.186], [-2.523, -0.9, 8.193], [-3.781, -1.797, 8.192], [-3.766, 1.797, 8.204], [-5.026, 2.684, 8.211], [-2.529, -4.44, 8.215], [-1.251, -1.791, 8.233], [-6.31, -1.774, 8.22], [-3.75, 0.169, 9.162], [-1.398, 0.092, 9.304], [-3.561, -3.368, 9.359], [-1.281, -3.202, 9.398], [-6.728, -3.112, 9.502], [-5.272, -5.153, 9.743], [-4.957, -1.724, 9.683], [-5.065, -3.44, 11.327], [-5.059, 2.502, 11.322], [-2.56, -2.282, 11.369], [-3.816, 0.105, 11.413], [-6.322, -1.061, 11.441], [-3.805, -5.836, 11.412], [-5.724, 0.738, 12.748], [-1.89, -0.482, 12.749], [-3.194, 1.889, 12.752], [-6.954, -2.902, 12.754], [-4.45, -1.677, 12.782], [-3.188, -3.989, 12.774], [-3.814, -5.816, 14.289], [-5.072, 2.487, 14.283], [-3.82, 0.113, 14.283], [-2.556, -2.244, 14.306], [-6.337, -1.067, 14.294], [-5.081, -3.452, 14.269], [-3.192, -4.031, 15.733], [-6.972, -2.843, 15.724], [-3.191, 1.885, 15.729], [-1.914, -0.467, 15.735], [-5.701, 0.714, 15.729], [-4.454, -1.683, 15.734], [-3.82, -5.82, 17.183], [-5.073, 2.49, 17.187], [-3.817, 0.107, 17.168], [-2.557, -2.253, 17.178], [-6.336, -1.06, 17.171], [-5.085, -3.448, 17.157]]}}, {"contact_face": "(110)", "contact_strains_percent": [3.4, 3.4], "area_angstrom2": 35.9, "formula": "C104Be22Pd19", "electron_barrier_eV": 4.18, "hole_barrier_eV": 1.12, "interface_energy_J_per_m2": 4.43, "k_mesh": [6, 4, 1], "largest_force_eV_per_angstrom": 0.344, "relaxation_settled": true, "thickest_mixed_layer_angstrom": 0.0, "contact_atoms": 41, "contact_atoms_over_3.6_angstrom_from_the_semiconductors": 25, "structure_from_the_learned_potential": {"lattice_angstrom": [[5.035, 0.0, 0.0], [0.0, 7.121, 0.0], [-1.87, 2.554, 29.65]], "species": ["Be", "Be", "Pd", "Be", "Pd", "Pd", "Be", "Pd", "Be", "Pd", "Be", "Be", "C", "C", "C", "C", "C", "C", "C", "C", "C", "C", "C", "C", "C", "C", "C", "C", "C", "C", "C", "C", "C", "C", "C", "C", "C", "C", "C", "C", "C", "C", "C", "C", "C", "C", "C", "C", "C", "C", "C", "C", "C", "C", "C", "C", "C", "C", "C", "C", "C", "C", "C", "C", "C", "C", "C", "C", "C", "C", "C", "C", "C", "C", "C", "C", "C", "C", "C", "C", "C", "C", "C", "C", "C", "C", "C", "C", "C", "C", "C", "C", "C", "C", "C", "C", "C", "C", "C", "C", "C", "C", "C", "C", "C", "C", "C", "C", "C", "C", "C", "C", "C", "C", "C", "C", "Be", "Be", "Pd", "Pd", "Be", "Pd", "Pd", "Pd", "Be", "Be", "Be", "Pd", "Be", "Pd", "Be", "Pd", "Be", "Pd", "Be", "Pd", "Be", "Pd", "Be", "Pd", "Be", "Pd", "Be", "Pd", "Be"], "cartesian_positions_angstrom": [[2.874, 0.85, -10.513], [1.263, 3.207, -10.406], [0.434, 0.85, -10.418], [4.562, 5.635, -10.36], [3.684, 3.189, -10.334], [2.102, 5.621, -10.309], [2.259, 2.045, -8.581], [0.436, 4.255, -8.577], [4.959, 2.015, -8.516], [3.613, 0.15, -8.519], [2.917, 4.162, -8.18], [1.161, 0.084, -8.166], [1.273, 1.792, -6.95], [3.76, 5.332, -6.934], [2.554, 2.671, -6.927], [5.044, 6.204, -6.921], [1.26, 5.372, -6.919], [2.529, 6.205, -6.906], [3.798, 1.808, -6.899], [0.031, 2.667, -6.893], [1.264, 0.873, -5.685], [5.035, -0.008, -5.671], [5.043, 3.581, -5.674], [3.793, 0.879, -5.666], [2.525, 3.571, -5.667], [1.272, 4.446, -5.666], [3.776, 4.45, -5.665], [2.526, 0.007, -5.664], [1.269, 1.774, -4.414], [2.521, 2.671, -4.409], [0.002, 6.229, -4.401], [3.784, 1.784, -4.406], [5.048, 2.675, -4.407], [1.262, 5.343, -4.405], [2.525, 6.228, -4.4], [3.784, 5.336, -4.403], [0.0, 0.0, -3.147], [3.777, 4.451, -3.147], [0.0, 3.561, -3.147], [3.777, 0.89, -3.147], [2.518, 0.0, -3.147], [1.259, 4.451, -3.147], [2.518, 3.561, -3.147], [1.259, 0.89, -3.147], [1.259, 1.78, -1.888], [0.0, 6.231, -1.888], [1.259, 5.341, -1.888], [0.0, 2.67, -1.888], [3.777, 1.78, -1.888], [2.518, 6.231, -1.888], [3.777, 5.341, -1.888], [2.518, 2.67, -1.888], [2.518, 3.561, -0.629], [1.259, 0.89, -0.629], [2.518, 0.0, -0.629], [1.259, 4.451, -0.629], [0.0, 3.561, -0.629], [3.777, 0.89, -0.629], [0.0, 0.0, -0.629], [3.777, 4.451, -0.629], [3.777, 5.341, 0.629], [2.518, 2.67, 0.629], [3.777, 1.78, 0.629], [2.518, 6.231, 0.629], [1.259, 5.341, 0.629], [0.0, 2.67, 0.629], [1.259, 1.78, 0.629], [0.0, 6.231, 0.629], [0.0, 0.0, 1.888], [3.777, 4.451, 1.888], [0.0, 3.561, 1.888], [3.777, 0.89, 1.888], [2.518, 0.0, 1.888], [1.259, 4.451, 1.888], [2.518, 3.561, 1.888], [1.259, 0.89, 1.888], [1.259, 1.78, 3.147], [0.0, 6.231, 3.147], [1.259, 5.341, 3.147], [0.0, 2.67, 3.147], [3.777, 1.78, 3.147], [2.518, 6.231, 3.147], [3.777, 5.341, 3.147], [2.518, 2.67, 3.147], [2.509, 3.558, 4.407], [1.261, 0.884, 4.404], [-0.002, 0.001, 4.4], [5.03, 3.556, 4.406], [1.251, 4.45, 4.403], [3.77, 4.444, 4.401], [2.52, -0.003, 4.402], [3.776, 0.888, 4.399], [1.262, 5.343, 5.663], [2.513, 2.667, 5.671], [5.034, 2.67, 5.669], [-0.002, 6.23, 5.657], [3.779, 5.334, 5.665], [1.256, 1.776, 5.668], [2.523, 6.224, 5.654], [3.777, 1.783, 5.657], [5.026, 7.12, 6.92], [2.521, 3.569, 6.935], [3.782, 4.441, 6.929], [1.264, 4.438, 6.923], [-0.0, 3.565, 6.94], [3.774, 0.879, 6.923], [2.509, 0.005, 6.915], [1.248, 0.873, 6.929], [0.001, 2.627, 8.18], [3.77, 1.809, 8.171], [2.521, 6.193, 8.167], [1.24, 5.365, 8.173], [2.529, 2.652, 8.187], [0.002, 6.222, 8.18], [3.765, 5.338, 8.192], [1.239, 1.781, 8.188], [0.97, 0.247, 9.379], [2.82, 4.185, 9.382], [3.45, 0.294, 9.754], [0.317, 4.147, 9.763], [1.872, 2.228, 9.819], [1.882, 5.776, 11.491], [0.259, 1.101, 11.567], [3.5, 3.339, 11.573], [4.404, 5.766, 11.54], [2.637, 1.056, 11.666], [1.112, 3.383, 11.684], [1.884, 2.214, 13.578], [4.399, 2.218, 13.499], [3.565, 6.949, 13.466], [1.055, 6.961, 13.399], [0.199, 4.609, 13.488], [2.707, 4.594, 13.418], [0.198, 1.001, 15.416], [2.77, 0.99, 15.423], [1.882, 5.792, 15.412], [4.367, 5.796, 15.412], [3.567, 3.42, 15.425], [1.02, 3.422, 15.426], [3.559, 6.971, 17.377], [1.029, 6.973, 17.41], [0.199, 4.614, 17.314], [2.696, 4.611, 17.348], [1.895, 2.191, 17.308], [4.455, 2.19, 17.352]]}, "structure_relaxed_in_r2scan": {"lattice_angstrom": [[5.035, 0.0, 0.0], [0.0, 7.121, 0.0], [-1.794, 2.536, 29.652]], "species": ["Be", "Be", "Pd", "Be", "Pd", "Pd", "Be", "Pd", "Be", "Pd", "Be", "Be", "C", "C", "C", "C", "C", "C", "C", "C", "C", "C", "C", "C", "C", "C", "C", "C", "C", "C", "C", "C", "C", "C", "C", "C", "C", "C", "C", "C", "C", "C", "C", "C", "C", "C", "C", "C", "C", "C", "C", "C", "C", "C", "C", "C", "C", "C", "C", "C", "C", "C", "C", "C", "C", "C", "C", "C", "C", "C", "C", "C", "C", "C", "C", "C", "C", "C", "C", "C", "C", "C", "C", "C", "C", "C", "C", "C", "C", "C", "C", "C", "C", "C", "C", "C", "C", "C", "C", "C", "C", "C", "C", "C", "C", "C", "C", "C", "C", "C", "C", "C", "C", "C", "C", "C", "Be", "Be", "Pd", "Pd", "Be", "Pd", "Pd", "Pd", "Be", "Be", "Be", "Pd", "Be", "Pd", "Be", "Pd", "Be", "Pd", "Be", "Pd", "Be", "Pd", "Be", "Pd", "Be", "Pd", "Be", "Pd", "Be"], "cartesian_positions_angstrom": [[2.775, 0.864, -10.518], [1.191, 3.271, -10.375], [0.362, 0.909, -10.444], [4.474, 5.666, -10.356], [3.604, 3.212, -10.358], [2.009, 5.647, -10.329], [2.182, 2.056, -8.589], [0.324, 4.318, -8.548], [4.788, 2.103, -8.582], [3.544, 0.148, -8.53], [2.866, 4.156, -8.2], [1.034, 0.146, -8.208], [1.257, 1.794, -6.938], [3.764, 5.331, -6.93], [2.532, 2.677, -6.925], [5.051, 6.222, -6.92], [1.253, 5.376, -6.898], [2.533, 6.19, -6.895], [3.766, 1.807, -6.896], [0.01, 2.65, -6.892], [1.264, 0.882, -5.681], [5.038, 0.001, -5.671], [5.034, 3.573, -5.675], [3.785, 0.878, -5.679], [2.516, 3.568, -5.668], [1.263, 4.443, -5.667], [3.771, 4.447, -5.667], [2.522, 0.006, -5.671], [1.262, 1.78, -4.413], [2.521, 2.669, -4.413], [-0.001, 6.229, -4.408], [3.781, 1.777, -4.41], [5.035, 2.672, -4.406], [1.261, 5.344, -4.409], [2.52, 6.231, -4.406], [3.775, 5.339, -4.407], [0.0, 0.0, -3.147], [3.777, 4.451, -3.147], [0.0, 3.561, -3.147], [3.777, 0.89, -3.147], [2.518, 0.0, -3.147], [1.259, 4.451, -3.147], [2.518, 3.561, -3.147], [1.259, 0.89, -3.147], [1.259, 1.78, -1.888], [0.0, 6.231, -1.888], [1.259, 5.341, -1.888], [0.0, 2.67, -1.888], [3.777, 1.78, -1.888], [2.518, 6.231, -1.888], [3.777, 5.341, -1.888], [2.518, 2.67, -1.888], [2.518, 3.561, -0.629], [1.259, 0.89, -0.629], [2.518, 0.0, -0.629], [1.259, 4.451, -0.629], [0.0, 3.561, -0.629], [3.777, 0.89, -0.629], [0.0, 0.0, -0.629], [3.777, 4.451, -0.629], [3.777, 5.341, 0.629], [2.518, 2.67, 0.629], [3.777, 1.78, 0.629], [2.518, 6.231, 0.629], [1.259, 5.341, 0.629], [0.0, 2.67, 0.629], [1.259, 1.78, 0.629], [0.0, 6.231, 0.629], [0.0, 0.0, 1.888], [3.777, 4.451, 1.888], [0.0, 3.561, 1.888], [3.777, 0.89, 1.888], [2.518, 0.0, 1.888], [1.259, 4.451, 1.888], [2.518, 3.561, 1.888], [1.259, 0.89, 1.888], [1.259, 1.78, 3.147], [0.0, 6.231, 3.147], [1.259, 5.341, 3.147], [0.0, 2.67, 3.147], [3.777, 1.78, 3.147], [2.518, 6.231, 3.147], [3.777, 5.341, 3.147], [2.518, 2.67, 3.147], [2.518, 3.561, 4.408], [1.262, 0.881, 4.406], [-0.001, -0.004, 4.402], [5.035, 3.557, 4.408], [1.255, 4.445, 4.402], [3.78, 4.444, 4.404], [2.522, -0.009, 4.409], [3.777, 0.882, 4.403], [1.26, 5.333, 5.666], [2.514, 2.666, 5.669], [5.036, 2.662, 5.665], [-0.0, 6.23, 5.664], [3.776, 5.331, 5.67], [1.259, 1.77, 5.671], [2.518, 6.222, 5.666], [3.777, 1.777, 5.664], [5.03, 7.13, 6.923], [2.514, 3.562, 6.93], [3.775, 4.431, 6.93], [1.261, 4.439, 6.93], [-0.002, 3.563, 6.932], [3.778, 0.882, 6.934], [2.515, 0.003, 6.922], [1.257, 0.878, 6.936], [0.003, 2.626, 8.17], [3.77, 1.815, 8.174], [2.526, 6.197, 8.166], [1.241, 5.368, 8.169], [2.531, 2.662, 8.187], [0.0, 6.227, 8.17], [3.77, 5.339, 8.176], [1.243, 1.778, 8.189], [0.991, 0.278, 9.403], [2.789, 4.165, 9.398], [3.499, 0.257, 9.738], [0.277, 4.182, 9.738], [1.867, 2.236, 9.815], [1.879, 5.786, 11.476], [0.264, 1.12, 11.57], [3.498, 3.353, 11.586], [4.407, 5.779, 11.531], [2.642, 1.06, 11.643], [1.116, 3.41, 11.666], [1.883, 2.226, 13.574], [4.398, 2.232, 13.484], [3.553, 6.961, 13.46], [1.059, 6.969, 13.386], [0.207, 4.624, 13.494], [2.698, 4.616, 13.417], [0.189, 1.019, 15.396], [2.759, 1.008, 15.43], [1.878, 5.813, 15.408], [4.36, 5.818, 15.401], [3.566, 3.43, 15.42], [1.028, 3.431, 15.432], [3.547, 6.978, 17.367], [1.017, 7.006, 17.383], [0.194, 4.64, 17.297], [2.68, 4.624, 17.328], [1.886, 2.21, 17.307], [4.451, 2.188, 17.347]]}}], "notes_on_the_results": {"notes": ["the search could add or remove atoms at the chemical potentials given, as if from a reservoir, and the interface energy includes what that gained; had the two crystals been their only source, with pure elements left over, the same cells would give 4.92 J/m², or less if those elements reacted in turn"]}, "run_times": ["structure search with the learned potential PET-MAD, 2 runs (145 to 196 atoms): 1,090 to 1,099 s each on 16 vCPUs (AMD EPYC).", "r²SCAN relaxation in our DFT code, 2 runs (145 to 196 atoms): 279 to 340 s each on 16 vCPUs (AMD EPYC).", "r²SCAN single point in our DFT code (196 atoms): 309 s on 16 vCPUs (AMD EPYC).", "r²SCAN single point in our DFT code (145 atoms): 77 s on 16 vCPUs (AMD EPYC)."]}